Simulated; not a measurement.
{"formula": "Sc5TiP6", "space_group": "C2/m", "property": "relaxed structure and formation energy", "method": {"name": "r²SCAN", "program": "dft", "known_error": "On compounds other than oxides and halides in our tests, it missed measured formation enthalpies by 0.06 eV per atom and volumes by 1.6% on average. Its competing phases and elements may have used any of our builds. Put on one zero, their energies agreed within 0.13 meV per atom in nine of ten, but about one magnetic run in fifty ended in another state."}, "notes": ["A learned potential took the relaxation's first steps, and DFT finished it. No distortion of lower symmetry was looked for, except any that an order of spins or orbitals brings, so the crystal may be unstable against one.", "The hull is built from a list of measured and predicted phases of these elements, in the same method. Most of those were relaxed by a learned potential and then loosely by DFT, which in a few left the potential's cell as it was.", "In our tests the cohesive energies of 22 transition metals missed by 0.4 eV per atom on average, and a compound carries its elements' errors in proportion.", "The states at the Fermi level are averaged over about 0.1 eV.", "A label such as Sc1 counts that element's sites, in the structure's order.", "The formation energy is relative to hcp Sc (ferromagnetic in r²SCAN, unlike the real metal; the moments lower that metal by about 40 meV per Sc atom), ω-Ti (lower in r²SCAN than its usual form) and black P (measured enthalpies usually start from red P or else from white P, which lies higher).", "Our list of phases has no other structure of this formula, so none was compared."], "values": {"formation_energy_eV_per_atom": -1.61, "energy_above_hull_meV_per_atom": 19, "cohesive_energy_eV_per_atom": 5.37, "band_gap_eV": 0.0, "states_at_fermi_level_per_eV_per_atom": 0.2, "unenhanced_sommerfeld_coefficient_mJ_per_K2_per_mol_of_atoms": 0.48, "density_g_per_cm3": 3.5, "volume_Å3_per_atom": 18.13, "magnetic_order": "none", "dimensions_of_bonding": 3, "is_polar": false, "nearest_neighbours_Å": {"Ti–P": 2.56, "Sc–P": 2.63}, "neighbours": {"Sc1": "6 P (4 at 2.63 and 2 at 2.69 Å) and 10 Sc (2 at 3.69, 4 at 3.71 and 4 at 3.73 Å) [ScP₆ octahedron]", "Sc2": "6 P (2 at 2.63, 2 at 2.64 and 2 at 2.68 Å) and 10 Sc at 3.69 to 3.76 Å [ScP₆ octahedron]", "Sc3": "6 P at 2.63 Å [ScP₆ octahedron]", "Ti": "6 P at 2.56 Å [TiP₆ octahedron]", "P1": "1 Ti at 2.56 Å and 5 Sc (2 at 2.63, 2 at 2.64 and 1 at 2.69 Å)", "P2": "1 Ti at 2.56 Å and 5 Sc (4 at 2.63 and 1 at 2.68 Å)"}, "shortest_distances_of_other_pairs_Å": {"Sc–Ti": 3.71}, "lowest_mixture_of_other_formulas": [{"formula": "ScP", "space_group": "Fm-3m", "share_of_atoms": 0.833, "formation_energy_eV_per_atom": -1.693, "structure_is_from": "the Materials Project"}, {"formula": "TiP", "space_group": "P6_3/mmc", "share_of_atoms": 0.167, "formation_energy_eV_per_atom": -1.314, "structure_is_from": "the Materials Project"}], "energy_above_that_mixture_meV_per_atom": 19}, "structure": {"cell": {"a": 6.435, "b": 11.142, "c": 6.435, "beta": 109.46}, "sites": [["Sc", "2a", 0, 0, 0], ["Sc", "4g", 0, 0.3311, 0], ["Sc", "4h", 0, 0.1661, 0.5], ["Ti", "2d", 0, 0.5, 0.5], ["P", "4i", 0.2577, 0, 0.7456], ["P", "8j", 0.2436, 0.3376, 0.7441]], "relaxed_in": "r²SCAN", "before_relaxation": {"source": "a calculated one from the Alexandria database", "space_group": "C2/m", "cell": {"a": 6.43, "b": 11.126, "c": 6.429, "beta": 109.49}, "sites": [["Sc", "2a", 0, 0, 0], ["Sc", "4g", 0, 0.3308, 0], ["Sc", "4h", 0, 0.166, 0.5], ["Ti", "2d", 0, 0.5, 0.5], ["P", "4i", 0.2577, 0, 0.746], ["P", "8j", 0.2436, 0.3375, 0.7439]]}}, "notes_on_the_results": {"notes": ["Through their 6 P, Sc1 and Sc2 each share edges with 10 Sc and 2 Ti, and corners with 4 Sc (Sc–P–Sc 177°) and 2 Ti. Through its 6 P, Sc3 shares edges with 9 Sc and 3 Ti, and corners with 6 Sc (Sc–P–Sc 177°). Through its 6 P, Ti shares edges with 12 Sc, and corners with 6 Sc.", "No lower state came from starting with parallel or opposed spins."]}, "run_times": {"relaxation_and_ground_state": ["The learned potential PET-MAD, first guess at the structure, which DFT may not use (12 atoms): 16 s on 4 vCPUs (AMD EPYC).", "r²SCAN single point, 5 runs (12 atoms): from 15 s (180 k-points, light settings) to 21 s (36 k-points, spin-polarised) on 4 vCPUs (AMD EPYC), summing to 89 s.", "r²SCAN single point, 9 runs: from 8 s (12 atoms, 160 k-points, spin-polarised, light settings) to 29 s (24 atoms, 96 k-points, spin-polarised, light settings) on 16 vCPUs (AMD EPYC), summing to 2.6 min.", "r²SCAN relaxation (12 atoms, 192 k-points, 4 steps): 10 s on 16 vCPUs (AMD EPYC).", "r²SCAN single point with band energies (12 atoms, 6×6×6 k-mesh, bands at 282 k-points): 16 s on 16 vCPUs (AMD EPYC).", "Together these used 55 vCPU-minutes."]}}